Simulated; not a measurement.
{"series": "decomposition of an adsorbed fragment, as the site changes (reaction: GaCH₃* → Ga* + CH₃*; crystal: Si; face: (001)-2×1; cover of the other sites: none)", "what_changes": "the site", "about": "These values are gathered from the members' own records, and the series may have further members that aren't given here. A pair of members is compared in the methods that have both. The methods disagree on it if two put it in opposite orders, each by more than any stated margin, and it's otherwise too close to tell if one is within that margin. Signs are counted likewise. A percentage is null where the mean size is within the margin. Agreement between methods doesn't show that they're right.", "quantities": [{"quantity": "the reaction energy, in eV", "methods_and_checks": ["Plane-wave PAW DFT on slabs in the DFT code, with no zero-point terms. A learned potential proposed the structures, r²SCAN+rVV10 converged them, and any other method is a single point on those. This sort of step missed our check against measurements. Against a barrier that we estimated from the measured lifetime of SiH₃ on Si(001) and an assumed prefactor, with zero-point terms added and the lowest of our mechanisms, r²SCAN+rVV10 was 0.34 eV too low (36% of its size). On the same structures the error was 0.34 eV (37%) in HSE06-D3(BJ), 0.53 eV (56%) in rev-vdW-DF2, 0.40 eV (43%) in RPBE. RPBE has no dispersion term, so can put a state that dispersion binds, as it does a large adsorbed molecule, far too high. The methods' agreement is therefore also counted without it."], "members": [{"member": "bridging neighbouring atoms of two dimers in one row (Si and Si)", "note": "Its own record lists a doubt. In one of its states a bare dimer is flat, and the methods disagree on what that costs.", "r²SCAN+rVV10": -0.93, "HSE06-D3(BJ)": -0.96, "rev-vdW-DF2": -1.21, "RPBE": -1.12}, {"member": "bridging the two atoms of one dimer (Si and Si)", "note": "Its own record lists a doubt. ", "r²SCAN+rVV10": -1.22, "HSE06-D3(BJ)": -1.24, "rev-vdW-DF2": -1.32, "RPBE": -1.08}], "agreement": {"margin": 0.03, "all methods but RPBE": {"on_each_member's_sign": {"agree": 2, "disagree": 0}, "on_each_pair's_order": {"agree": 1, "disagree": 0}}, "all methods": {"on_each_member's_sign": {"agree": 2, "disagree": 0}, "on_each_pair's_order": {"agree": 0, "disagree": 1}}, "HSE06-D3(BJ) against r²SCAN+rVV10": {"on_each_member's_sign": {"agree": 2, "disagree": 0}, "on_each_pair's_order": {"agree": 1, "disagree": 0}, "mean_difference": -0.025, "mean_absolute_difference_as_percent_of_the_mean_size": 2.3, "mean_absolute_difference_in_changes_between_members_as_percent_of_their_mean_size": 3.4}, "rev-vdW-DF2 against r²SCAN+rVV10": {"on_each_member's_sign": {"agree": 2, "disagree": 0}, "on_each_pair's_order": {"agree": 1, "disagree": 0}, "mean_difference": -0.19, "mean_absolute_difference_as_percent_of_the_mean_size": 17.7, "mean_absolute_difference_in_changes_between_members_as_percent_of_their_mean_size": 62.1}, "RPBE against r²SCAN+rVV10": {"on_each_member's_sign": {"agree": 2, "disagree": 0}, "on_each_pair's_order": {"agree": 0, "disagree": 1}, "mean_difference": -0.025, "mean_absolute_difference_as_percent_of_the_mean_size": 15.3, "mean_absolute_difference_in_changes_between_members_as_percent_of_their_mean_size": 113.8}}}]}